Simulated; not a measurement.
{"formula": "SrAg2Al10", "space_group": "Fmmm", "property": "optical response and colour of a metal", "method": {"name": "r²SCAN", "program": "dft", "known_error": "In our tests on 21 metals, its reflectance near 633 nm missed the measured one by 4 percentage points in the median, but by 19 to 28 in copper, TiN and AuAl₂, and in an earlier test by 38 in VN."}, "notes": ["The spectrum is that of independent particles, without local fields or spin–orbit coupling. The free electrons' damping isn't calculated, but taken as 0.1 eV. The transitions between bands are smeared by 0.1 eV, and their lifetimes, which would smooth peaks and dips, are left out.", "A reflectance is a flat surface's at normal incidence, and the colour is that of its mirror reflection in daylight. They and ε are means over polarisations. The film is free-standing and has that mean ε, and the sunlight is AM1.5G. The sphere is far smaller than the wavelength, and a value for a range is a mean over photon energy.", "The lowest plasmon is taken as the first energy at which ε₁ rises through zero with an ε₂ under 2, or under 5 if that zero is sharp. The strongest peak of energy loss can lie far higher. Over 8 eV ε₁ often grazes zero, so the plasmon can be many eV wide, and another zero could have counted. Its energy hasn't been tested against measurement."], "values": {"unscreened_plasma_energy_of_free_electrons_eV": 6.27, "least_unscreened_plasma_energy_over_polarisations_eV": 5.0, "polarisation_of_plasmon_and_onset": "along c", "lowest_plasmon_eV": 13.94, "interband_onset_eV": null, "reflectance_percent": {"450 nm": 78, "550 nm": 78, "633 nm": 78, "650 nm": 78}, "permittivity_at_633_nm": {"ε1": -25, "ε2": 30}, "interband_ε2": {"0.5 eV": 167, "0.75 eV": 103, "1 eV": 73, "1.25 eV": 47, "1.5 eV": 38, "2 eV": 28, "3 eV": 13, "5 eV": 2.6}, "plasmonic_quality_−ε1/ε2_at_633_nm": 0.84, "colour_CIELAB": {"L*": 90, "a*": 0, "b*": 0, "C*": 0}, "sunlight_absorbed_by_an_opaque_piece_percent": 20, "daylight_through_a_10_nm_film_percent": 12, "width_of_hyperbolic_range_eV": 0.0, "absorption_of_a_small_sphere_in_water_um2_per_um3": {"400 to 700 nm": 7.0, "700 to 1350 nm": 2.0}, "mean_interband_ε2_from_800_to_2500_nm": 78}, "structure": {"cell": {"a": 5.392, "b": 12.957, "c": 13.516}, "sites": [["Sr", "4a", 0, 0, 0], ["Ag", "8d", 0.25, 0, 0.25], ["Al", "8e", 0.25, 0.25, 0], ["Al", "16m", 0, 0.1131, 0.3858], ["Al", "16m", 0, 0.1803, 0.177]], "relaxed_in": "r²SCAN", "starting_structure": "a calculated one from the Alexandria database"}, "ground_state": {"method": "r²SCAN", "program": "dft", "energy_above_hull_meV_per_atom": 63, "magnetic_order": "none"}, "notes_on_the_results": {"notes": ["The free electrons' plasma energy is 6.27 eV (6.1 along a, 5.0 along b and 7.5 along c). The plasmon is given for light polarised along c, where the crystal conducts best. With the transitions between bands, the lowest plasmon lies at 13.94 eV, where that polarisation's ε₁ rises through zero and ε₂, with the free electrons' part, is 0.35.", "For light polarised along c, the ε₂ of the transitions between bands is already over 1 at 0.3 eV, the lowest energy that is looked at, so no onset is given. A clear window, in which it stays under 1 just above the plasmon, is looked for only where the plasmon lies under 5 eV.", "At 633 nm, by axis, ε is −25 + 32i along a, −16 + 38i along b and −33 + 19i along c. Depending on the polarisation, it reflects 77% along a, 71% along b and 85% along c, a contrast of 14 points.", "The absorption of a small sphere of it in water has no strong, clear peak between 0.5 and 5 eV, but rises to 85 μm² per μm³ by 5 eV. The sphere's plasmon needs ε₁ near −3.5 and a small ε₂."]}, "run_times": {"this_property": ["r²SCAN single point with independent-particle optics (13 atoms, 256 k-points, 128-point k-mesh for the optics, 117 bands, k·p interpolation between the k-points): 2.0 min on 4 vCPUs (AMD EPYC)."]}}